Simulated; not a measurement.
{"material": "amorphous SiO₂/largely crystalline HfO₂ with an oxide layer of 75% Ba and 25% Ge", "family": "dipole layers between amorphous silica and largely crystalline hafnia", "design": {"dopant": "Ba", "codopant": "Ge", "share": 25}, "added_cations_1e14_per_cm2": {"Ba": 5.44, "Ge": 1.81}, "method": "Learned potentials made this structure. NEP89 quenched the two films, and PET-MAD relaxed them, and then, with every mass set to 25 u, melted the middle of the stack at 5000 K, held it at 3200 K for 4.5 ps, cooled it to 1400 K in 9 ps and then to 100 K, and relaxed it. r²SCAN at 500 eV (PAW, Γ point, dipole correction) then relaxed it for up to 12 steps, towards 0.12 eV/Å. Atoms tagged 0 stayed where the potentials put them, and those tagged 2 moved as one body. The undoped stacks' and crystalline oxides' values were calculated beforehand in the DFT code, with the same PAW files. A threshold shift is the vacuum step of a blank, which is the same stack with a layer of HfO₂, less this stack's.", "check_against_measurements": "This method missed its check: for six elements, differences between mean shifts were 0.32 V off, where 0.25 was allowed and predicting no change gives 0.44. That supports a large change's direction, and not its size. The other quantities are unchecked. No measured shift was compared for Ba. No measured shift was compared for Ge.", "limits": "There is no silicon channel, gate metal or fixed charge, and the layer was put at the interface by hand. The potentials have no explicit long-range electrostatics. PET-MAD's energies favour large dipoles more than r²SCAN's do, so it probably exaggerates differences between layers. The slab's free faces can set its gap. The melt's height is fixed by an assumed volume for each oxide, which the added thickness mostly repeats.", "note": "This is one small glass. Its step scatters from glass to glass by 0.6 to 1.2 V, depending on the layer, so only the mean of many is a prediction. A state's shares are as the DFT code divides it among the atoms, and another division would give other shares.", "zero_of_the_shifts": "The blank only adds HfO₂ to HfO₂, which should shift nothing, yet its vacuum step lies 0.26 ± 0.05 V from that of the stack with no layer, for an unknown cause. So the zero of these shifts is unsure by about that much, and those from the blank were mostly more negative than the measured ones.", "threshold_shift_of_all_cells_V": {"mean": -1.152, "standard_error": 0.093, "cells": 126, "mean_from_the_stack_with_no_layer": -0.889}, "r2SCAN": {"vacuum_step_hafnia_less_silica_eV": 1.177, "slab_gap_eV": 2.847, "highest_filled_state_shares": {"O": 0.96, "Si": 0.0, "Hf": 0.04, "Ba": 0.0, "Ge": 0.0}, "lowest_empty_state_shares": {"O": 0.67, "Si": 0.22, "Hf": 0.01, "Ba": 0.08, "Ge": 0.03}, "threshold_shift_V": -2.573, "largest_force_left_eV_per_angstrom": 0.081, "dopants": {"Ba": {"effective_coordination_number": 5.09, "oxygen_bond_angstrom": 2.677, "share_of_its_oxygens_on_Si": 0.57, "share_of_its_oxygens_on_Hf": 0.47}, "Ge": {"effective_coordination_number": 3.92, "oxygen_bond_angstrom": 1.756, "share_of_its_oxygens_on_Si": 0.38, "share_of_its_oxygens_on_Hf": 0.38}}, "Si_O_Si_bridges": 42, "oxygens_on_one_Si": 12, "O_O_bonds": 0}, "structure_from_the_learned_potentials": {"cell_angstrom": [10.5, 10.5, 30.0], "elements": "O O Si O Si O O O O O Si Si O O O O O O O Si O O Si O O O O O Si O O O O Si O Si O Si O O Si O O O Si O O O Si O Si Si Si Si Si O O O O O O O O O Si Si Si Si O Si O Si O O O Hf O O O O O O O Hf Hf O O O O O Hf Hf O O O O O O Hf Hf O O Hf O Hf O O Hf Hf O Hf Hf O O Hf O Hf O O Hf O O O O O O Hf O Hf O O Hf O O O Hf O Hf Hf O O Hf Hf O O O Ba O Ge Ba Ba Ge O O Ba O Ba O Ba O O O", "tags": "111011001000011111000100110010101011101010011011010000000011000001111111212212121112222111212211112111111221122112221222212122221122111211222112111111111111111111", "positions_angstrom": [[2.746, 3.127, 12.089], [10.262, 4.533, 9.65], [1.158, 0.664, 9.357], [2.556, 7.418, 8.883], [2.658, 1.506, 11.846], [9.232, 1.128, 13.407], [2.048, 0.667, 8.056], [3.734, 3.728, 6.123], [1.233, 9.646, 9.964], [0.396, 8.59, 7.839], [4.088, 7.032, 8.533], [5.14, 9.681, 7.004], [4.251, 5.845, 7.446], [0.958, 7.926, 12.868], [7.113, 10.341, 14.488], [6.052, 8.089, 15.17], [0.569, 7.253, 10.338], [2.135, 5.727, 12.039], [7.866, 5.01, 7.734], [4.957, 4.532, 6.807], [5.914, 10.472, 8.206], [8.229, 10.424, 9.533], [1.022, 4.642, 8.697], [4.654, 8.32, 7.743], [8.744, 2.183, 10.968], [6.026, 9.3, 10.405], [7.579, 8.41, 8.034], [7.849, 2.363, 8.473], [0.302, 0.913, 13.972], [9.134, 9.117, 5.962], [1.592, 0.915, 12.952], [1.551, 3.405, 7.785], [6.87, 4.47, 10.043], [1.189, 8.236, 9.187], [8.783, 9.174, 12.715], [0.762, 6.627, 11.884], [5.228, 9.205, 12.98], [7.139, 3.821, 8.553], [4.451, 4.7, 11.322], [9.204, 5.132, 5.591], [2.838, 4.492, 11.193], [6.347, 9.361, 5.928], [3.873, 10.435, 6.331], [2.391, 4.737, 9.674], [5.608, 9.565, 14.574], [7.524, 7.031, 5.847], [6.599, 6.074, 11.936], [1.918, 1.549, 10.435], [2.306, 0.413, 6.473], [4.479, 10.251, 15.403], [7.704, 5.474, 6.185], [7.001, 9.549, 9.029], [0.225, 5.644, 5.978], [2.143, 3.384, 6.243], [7.676, 8.526, 6.409], [5.615, 3.677, 8.024], [6.231, 4.824, 5.779], [2.024, 1.841, 5.739], [5.108, 6.616, 9.735], [10.238, 1.25, 8.943], [0.423, 7.21, 5.522], [0.58, 5.734, 7.572], [1.295, 9.807, 5.807], [1.266, 4.502, 5.414], [0.193, 8.676, 6.247], [5.743, 5.492, 10.75], [6.028, 7.033, 16.452], [8.761, 1.505, 9.566], [9.895, 5.922, 12.222], [8.01, 0.067, 13.118], [4.117, 0.684, 11.677], [5.484, 10.202, 11.7], [9.247, 6.888, 22.752], [3.953, 0.204, 20.848], [7.497, 9.64, 24.525], [5.75, 8.351, 24.145], [6.294, 0.096, 18.638], [2.252, 4.368, 22.562], [4.502, 8.22, 20.274], [4.001, 1.958, 24.584], [5.353, 5.106, 18.519], [5.75, 2.497, 20.028], [7.425, 8.364, 20.179], [9.253, 3.109, 24.15], [0.499, 0.524, 23.051], [5.755, 4.359, 22.565], [0.503, 1.958, 24.579], [6.342, 2.431, 17.243], [0.604, 0.356, 20.928], [9.29, 10.343, 18.941], [9.248, 8.352, 24.144], [9.073, 9.274, 20.583], [3.994, 9.642, 24.519], [7.498, 7.2, 24.572], [7.613, 3.928, 18.987], [10.49, 7.696, 17.528], [4.197, 5.523, 20.799], [2.36, 5.668, 18.231], [7.499, 5.769, 23.045], [7.418, 1.754, 19.123], [7.552, 0.436, 20.931], [8.566, 4.353, 16.149], [4.053, 6.682, 19.123], [9.366, 2.514, 20.131], [2.297, 9.597, 20.384], [3.996, 7.202, 24.571], [3.999, 4.397, 24.517], [0.754, 6.738, 19.202], [0.176, 1.288, 19.138], [0.495, 9.643, 24.516], [3.997, 5.771, 23.045], [10.266, 3.124, 16.613], [7.534, 5.442, 20.965], [7.503, 1.956, 24.586], [4.0, 0.524, 23.057], [0.501, 4.398, 24.513], [6.751, 4.276, 17.182], [5.753, 9.61, 22.567], [2.25, 6.89, 22.747], [5.753, 3.106, 24.152], [2.252, 1.638, 22.763], [1.916, 0.18, 18.698], [5.749, 6.884, 22.755], [2.406, 7.996, 19.044], [2.246, 9.614, 22.561], [9.251, 4.363, 22.562], [2.252, 3.11, 24.148], [5.752, 1.635, 22.77], [5.841, 9.669, 20.387], [9.08, 1.828, 17.545], [9.25, 1.638, 22.766], [7.501, 0.521, 23.058], [0.36, 5.575, 20.841], [9.368, 7.458, 14.943], [4.918, 7.587, 17.466], [2.248, 8.354, 24.141], [0.312, 8.28, 20.417], [5.869, 4.41, 20.41], [0.498, 5.773, 23.04], [7.504, 4.396, 24.52], [9.243, 9.613, 22.565], [9.211, 4.494, 20.333], [9.462, 6.266, 16.617], [0.5, 7.202, 24.567], [0.233, 9.902, 14.642], [0.435, 2.068, 15.057], [2.394, 8.977, 16.541], [6.832, 0.572, 12.101], [10.054, 8.473, 13.766], [4.426, 6.242, 13.726], [3.838, 2.026, 17.909], [2.367, 5.238, 16.465], [2.729, 6.664, 15.532], [3.264, 3.831, 16.163], [8.495, 3.876, 12.612], [5.8, 5.565, 15.796], [8.675, 6.524, 9.962], [7.533, 6.917, 17.086], [8.12, 9.618, 16.921], [1.051, 2.753, 18.044], [0.589, 5.016, 16.117], [9.773, 5.395, 18.516]]}, "structure_after_r2SCAN": {"cell_angstrom": [10.5, 10.5, 30.0], "elements": "O O Si O Si O O O O O Si Si O O O O O O O Si O O Si O O O O O Si O O O O Si O Si O Si O O Si O O O Si O O O Si O Si Si Si Si Si O O O O O O O O O Si Si Si Si O Si O Si O O O Hf O O O O O O O Hf Hf O O O O O Hf Hf O O O O O O Hf Hf O O Hf O Hf O O Hf Hf O Hf Hf O O Hf O Hf O O Hf O O O O O O Hf O Hf O O Hf O O O Hf O Hf Hf O O Hf Hf O O O Ba O Ge Ba Ba Ge O O Ba O Ba O Ba O O O", "tags": "111011001000011111000100110010101011101010011011010000000011000001111111212212121112222111212211112111111221122112221222212122221122111211222112111111111111111111", "positions_angstrom": [[2.846, 3.101, 12.07], [10.268, 4.521, 9.646], [1.218, 0.672, 9.403], [2.556, 7.418, 8.883], [2.872, 1.473, 11.834], [9.517, 1.087, 13.285], [2.048, 0.667, 8.056], [3.734, 3.728, 6.123], [1.234, 9.641, 9.965], [0.396, 8.59, 7.839], [4.088, 7.032, 8.533], [5.14, 9.681, 7.004], [4.251, 5.845, 7.446], [1.172, 7.937, 12.815], [7.473, 10.305, 14.504], [6.487, 8.016, 15.133], [0.598, 7.237, 10.333], [2.195, 5.679, 12.03], [7.866, 5.01, 7.734], [4.957, 4.532, 6.807], [5.914, 10.472, 8.206], [8.239, 10.462, 9.475], [1.022, 4.642, 8.697], [4.654, 8.32, 7.743], [8.666, 2.269, 10.977], [6.114, 9.268, 10.42], [7.579, 8.41, 8.034], [7.849, 2.363, 8.473], [0.546, 0.913, 13.945], [9.134, 9.117, 5.962], [1.836, 0.857, 12.935], [1.551, 3.405, 7.785], [6.876, 4.508, 10.011], [1.189, 8.236, 9.187], [9.058, 9.104, 12.725], [0.868, 6.633, 11.885], [5.482, 9.202, 13.046], [7.139, 3.821, 8.553], [4.505, 4.664, 11.278], [9.204, 5.132, 5.591], [2.897, 4.475, 11.175], [6.347, 9.361, 5.928], [3.873, 10.435, 6.331], [2.406, 4.722, 9.661], [5.987, 9.487, 14.613], [7.524, 7.031, 5.847], [6.642, 6.063, 11.946], [2.143, 1.474, 10.414], [2.306, 0.413, 6.473], [4.941, 10.221, 15.501], [7.704, 5.474, 6.185], [7.001, 9.549, 9.029], [0.225, 5.644, 5.978], [2.143, 3.384, 6.243], [7.676, 8.526, 6.409], [5.615, 3.677, 8.024], [6.231, 4.824, 5.779], [2.024, 1.841, 5.739], [5.107, 6.63, 9.738], [10.296, 1.316, 9.106], [0.423, 7.21, 5.522], [0.58, 5.734, 7.572], [1.295, 9.807, 5.807], [1.266, 4.502, 5.414], [0.193, 8.676, 6.247], [5.767, 5.51, 10.759], [6.588, 7.066, 16.468], [8.76, 1.542, 9.604], [9.998, 5.945, 12.264], [8.286, 0.002, 13.098], [4.347, 0.691, 11.704], [5.688, 10.172, 11.766], [9.998, 7.075, 22.884], [4.68, 0.393, 20.98], [8.248, 9.828, 24.657], [6.501, 8.539, 24.278], [6.944, 0.288, 18.81], [3.002, 4.555, 22.694], [5.156, 8.445, 20.298], [4.752, 2.145, 24.716], [5.958, 5.199, 18.662], [6.429, 2.698, 20.232], [8.139, 8.562, 20.282], [10.004, 3.296, 24.282], [1.25, 0.711, 23.183], [6.506, 4.547, 22.697], [1.254, 2.145, 24.711], [6.908, 2.571, 17.395], [1.32, 0.513, 21.032], [10.093, 10.376, 18.972], [9.999, 8.54, 24.276], [9.797, 9.456, 20.709], [4.745, 9.829, 24.652], [8.249, 7.387, 24.704], [8.273, 4.073, 19.159], [11.143, 7.801, 17.586], [4.934, 5.766, 20.947], [2.982, 5.739, 18.396], [8.25, 5.956, 23.178], [8.07, 1.939, 19.318], [8.299, 0.623, 21.034], [9.147, 4.451, 16.289], [4.697, 6.825, 19.23], [10.105, 2.66, 20.207], [3.05, 9.743, 20.518], [4.747, 7.389, 24.704], [4.75, 4.584, 24.65], [1.381, 6.903, 19.331], [0.864, 1.384, 19.226], [1.245, 9.83, 24.648], [4.748, 5.958, 23.178], [10.764, 3.157, 16.638], [8.27, 5.635, 21.094], [8.254, 2.143, 24.719], [4.75, 0.711, 23.19], [1.252, 4.586, 24.645], [7.371, 4.388, 17.366], [6.504, 9.798, 22.699], [3.0, 7.078, 22.88], [6.504, 3.293, 24.284], [3.003, 1.825, 22.896], [2.671, 0.334, 18.85], [6.5, 7.072, 22.887], [3.05, 8.112, 19.17], [2.997, 9.801, 22.694], [10.002, 4.55, 22.694], [3.003, 3.297, 24.28], [6.503, 1.822, 22.902], [6.537, 9.825, 20.553], [9.617, 1.933, 17.669], [10.0, 1.826, 22.898], [8.251, 0.708, 23.191], [1.093, 5.698, 20.95], [9.815, 7.43, 15.018], [5.513, 7.636, 17.516], [2.999, 8.541, 24.273], [0.992, 8.413, 20.57], [6.588, 4.622, 20.573], [1.249, 5.96, 23.172], [8.254, 4.584, 24.652], [9.994, 9.801, 22.697], [9.928, 4.639, 20.495], [10.041, 6.378, 16.773], [1.25, 7.39, 24.7], [0.482, 9.94, 14.669], [0.66, 2.14, 14.951], [2.925, 9.117, 16.678], [7.086, 0.474, 12.095], [10.346, 8.487, 13.815], [4.671, 5.644, 14.057], [4.457, 2.29, 18.258], [2.873, 5.353, 16.645], [3.204, 6.778, 15.686], [3.839, 4.038, 16.12], [8.738, 3.852, 12.788], [6.411, 5.553, 15.902], [8.672, 6.522, 10.095], [8.086, 7.035, 17.136], [8.558, 9.768, 17.098], [1.669, 2.763, 17.951], [1.127, 5.068, 16.285], [10.347, 5.604, 18.692]]}, "run_times": ["melt and quench of 2 cells with the learned potential PET-MAD, 64 runs (162 atoms): 2,371 to 5,927 s each on 4 vCPUs (AMD EPYC, Intel Xeon).", "r²SCAN relaxation, 126 runs (162 atoms): 121 to 983 s each on 16 vCPUs (AMD EPYC, Intel Xeon).", "HSE06 single point, 4 runs (162 atoms): 377 to 1,024 s each on 16 vCPUs (AMD EPYC, Intel Xeon).", "r²SCAN relaxation (162 atoms): 635 s on 16 vCPUs (AMD EPYC)."]}